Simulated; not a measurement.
{"formula": "SrScPuO6", "space_group": "P-31c", "property": "refractive index and optical absorption", "method": {"name": "r²SCAN by independent particles, moved to HSE06's gap, without excitons, local fields, phonons or spin–orbit coupling", "program": "dft", "known_error": "We have no test on magnets, and in our tests on 54 other crystals with direct gaps over 1.2 eV, it missed the refractive index measured below the gap by 3% on average."}, "notes": ["In a magnet one shift for all transitions is crude, and those within an ion's own shell, which colour many such crystals, are missing. With Pu, spin–orbit coupling could lower the edge by anything from almost nothing to about 1.2 eV, and no value from this spectrum is corrected for that. If p, d or f levels of Pu form a band edge, spin–orbit coupling mixes them, which can brighten a weak or forbidden transition, though not one that parity forbids, and can shrink the spread between polarisations. r²SCAN misplaces the f levels of Pu, so the transitions from or to them are unreliable.", "Spin–orbit coupling, which is left out, splits a partly filled f shell, and may change the gap and this spectrum markedly.", "The onsets share the error of HSE06's gap. We have no test on such magnets, and in our tests on four magnetic dioxides of actinides HSE06 missed the measured gap by 0.3 eV on average.", "The remaining notes are on the crystal's structure and ground state.", "A partly filled 5f shell has several states in r²SCAN, and a calculation can end in one that is up to 0.1 eV per atom above the lowest, with another gap and another ranking of the magnetic orders.", "r²SCAN puts the filled 5f levels of plutonium too high and the empty ones too low, so the real gap may be much wider than r²SCAN's, as it was by 1.5 to 2 eV in our tests of three dioxides.", "With spin–orbit coupling a gap in r²SCAN is usually too narrow, so it needn't be nearer the real one than the gap without.", "r²SCAN can choose the wrong magnetic order, or give one to a crystal that really has none."], "caution": "The crystal's structure or ground state is in some doubt; see the notes after the results.", "values": {"refractive_index_at_long_wavelengths": 2.1, "electronic_permittivity": 4.4, "refractive_index_at_589_nm": 2.19, "refractive_index_at_589_nm_by_polarisation": {"across c": 2.26, "along c": 2.05}, "birefringence_at_long_wavelengths": 0.181, "birefringence_at_589_nm": 0.211, "abbe_number": 14, "onset_of_direct_absorption_at_1_per_μm_eV": 3.3, "onset_above_band_gap_eV": 0.15, "onset_of_direct_absorption_at_10_per_μm_eV": 3.63, "direct_absorption_at_589_nm_per_μm": 0, "efficiency_of_an_ideal_solar_cell_0.5_μm_thick_by_direct_absorption_percent": 2.2}, "structure": {"cell": {"a": 5.512, "c": 10.403}, "sites": [["Sr", "2b", 0, 0, 0], ["Sc", "2c", "1/3", "2/3", 0.25], ["Pu", "2d", "2/3", "1/3", 0.25], ["O", "12i", 0.0152, 0.3773, 0.6462]], "relaxed_in": "r²SCAN", "starting_structure": "a calculated one from the Alexandria database"}, "ground_state": {"method": "r²SCAN", "program": "dft", "energy_above_hull_meV_per_atom": 55, "magnetic_order": "ferromagnetic", "kind_of_order_is_decided_in_this_method": false}, "notes_on_the_results": {"notes": ["Every transition is moved up by 1.18 eV, which makes the least direct gap 3.22 eV, as in HSE06. The band gap in HSE06 is 3.15 eV, and without phonons nothing is absorbed between the two.", "The transition across r²SCAN's least direct gap, at Γ, is weak: its Kane energy 2|p|²/m is 0.07 eV, as a mean over polarisations (0.00 across c and 0.21 along c). That is summed over the 3 transitions within about 0.03 eV of the lowest. The first transition at that point whose mean Kane energy is 1 eV or more lies 1.07 eV higher.", "Some polarisation reaches 1 per μm at 3.23 eV, and at 3.38 eV all of them do, a spread of 0.15 eV. By axis, it is first reached at 3.38 eV across c and 3.23 eV along c.", "Up to 10 eV, the mean ε₂, smoothed by 0.1 eV, has 5 peaks, of which the lowest in energy and the most prominent are 3.2 at 3.8 eV, 4.0 at 4.3 eV, 5.1 at 7.0 eV and 5.7 at 7.6 eV.", "Sunlight (AM1.5G) offers 1.2 mA/cm² above the band gap of 3.15 eV, of which a film 500 nm thick on a mirror, with no reflection at its front, absorbs 0.9 by direct transitions. With only the radiative loss of a perfect absorber with that gap, a film's efficiency would be 2.2%.", "The remaining notes are on the crystal's structure and ground state.", "The ground state's moments on plutonium are the spins alone, without the orbital moments that spin–orbit coupling brings. The real moments on plutonium, and their order, may be quite different, or they may vanish.", "The magnetic order is undecided, since the lowest states are too close to rank with confidence.", "The gap depends on the order: in r²SCAN and on the same k-points, another state, with opposed spins and no net moment, has a gap that is 0.08 eV wider."]}, "run_times": {"this_property": ["HSE06 single point with band energies, 2 runs (18 atoms, 32 k-points, bands at 1 k-point, spin-polarised): 1.9 to 3.1 min each on 16 vCPUs (Intel Xeon).", "PBEsol+U single point, 2 runs (18 atoms, 12 k-points, spin-polarised): 9 to 16 s each on 4 vCPUs (Intel Xeon).", "PBEsol+U search for the lowest filling of the orbitals (18 atoms, 12 k-points, spin-polarised, light settings): 3.0 min on 4 vCPUs (Intel Xeon).", "r²SCAN single point with independent-particle optics, 2 runs (18 atoms, 196 k-points, spin-polarised): 22 s (1 k-point for the optics, 71 empty bands) and 10 min (102 empty bands, k·p interpolation between the k-points) on 16 vCPUs.", "Together these used 4.4 vCPU-hours."]}}